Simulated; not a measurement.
{"material": "Y₂In on In₂AsP(001)", "family": "metallic compounds on III–V and II–VI semiconductors", "design": {"semiconductor": "In2AsP", "face": "(001)", "contact": "Y2In"}, "name": "Y₂In on In₂AsP(001)", "semiconductor": "In2AsP", "semiconductor_face": "(001)", "contact": "Y2In", "contact_structure": "relaxed from COD 1539401", "contact_space_group": "P6_3/mmc", "spin": "none, so any magnetic order is left out", "terminating_element": null, "segregated_element": null, "method": "Periodic cells of alternating semiconductor and contact, each with two interfaces and its own orientation of the contact, which takes the strain. The learned potential PET-MAD chose each cell's endings and arrangement. Our DFT code then relaxed all but the semiconductor's middle in r²SCAN (PAW, 480 eV). A barrier joins r²SCAN's Fermi level to the bulk's HSE06 band edges through the electrostatic potential in that middle, with spin–orbit coupling in the valence edge. It and the interface energy are means of the cell's two interfaces. The interface energy is against the bulk semiconductor and the strained contact, whose strain energy is the learned potential's, at the chemical potentials given, which are in the middle of any range that is left free, and against the pure element for any added atoms. That with no reservoir has each cell at the potentials that favour it least, of those that the two crystals allow with the difference between the two mixed elements held as given. A relaxation has settled once its forces are under 0.12 eV/Å and the next step promises under 0.03 eV, or once they are under 0.35 eV/Å and two steps have gained under 0.03 eV.", "check_against_measurements": {"summary": "This method failed its comparison with measurements on such contacts. Against 47 published barriers of cleanly laid contacts on III–V crystals, nearly all pure metals and two on an antimony-covered face, it was 0.30 eV off (root mean square), and 0.19 eV too low on average. The difference between two contacts on one crystal was 0.22 eV off, which is worse than the 0.17 eV of predicting none, though the difference between two semiconductors under one metal did beat that. These compounds, the ordered alloys and interface energies are unchecked. So these values are this method's, and aren't known to be a real contact's.", "properties": {}}, "notes": ["arsenic's chemical potential is against its layers as r²SCAN relaxed them, which lie much further apart than in grey arsenic", "every interface is clean and at 0 K; the search lets the outer 3 to 4 Å of each crystal mix, which for a reactive metal can take up most or all of the contact, as that may be only 11 Å thick", "the search is short and can miss the lowest arrangement, and the barriers have no image lowering or band bending", "the k-mesh is shifted to leave out the zone's centre, so states at a band's very edge aren't sampled; a negative barrier means that the Fermi level lies in the band, and its size is rough", "VASP supplied the band edges' small steps from the k-mesh to the true extrema, and the spin–orbit shift", "the two mixed elements' chemical potentials differ as the energies of formation of InAs and InP do, or as nearly as the contact allows", "In₂AsP is an ordered crystal, which stands for the alloy with equal parts"], "caution": "Some of these results are doubtful; see the notes after them.", "electron_barrier_eV": -0.3, "hole_barrier_eV": 1.05, "hse06_band_gap_eV": 0.75, "interface_energy_J_per_m2": -1.82, "interface_energy_with_no_reservoir_J_per_m2": -1.43, "values_are": "means over the cells", "cells_without_a_result": 0, "barrier_standard_error_eV": 0.14, "barrier_standard_error_is": "from the 0.14 eV by which such a contact's cells usually scatter", "chemical_potentials_against_the_elements_eV": {"In": -0.37, "As": -0.39, "P": -0.37, "Y": -0.57}, "cells": [{"contact_face": "(10-10)", "contact_strains_percent": [5.1, -6.1], "area_angstrom2": 108.3, "formula": "As33In66P30Y34", "electron_barrier_eV": -0.3, "hole_barrier_eV": 1.05, "interface_energy_J_per_m2": -1.82, "k_mesh": [4, 2, 1], "largest_force_eV_per_angstrom": 0.091, "relaxation_settled": true, "thickest_mixed_layer_angstrom": 4.9, "contact_atoms": 46, "contact_atoms_over_3.6_angstrom_from_the_semiconductors": 13, "structure_from_the_learned_potential": {"lattice_angstrom": [[0.0, 8.496, 0.0], [-12.742, 0.0, 0.0], [5.857, 2.561, 40.545]], "species": ["Y", "In", "In", "In", "Y", "Y", "Y", "Y", "Y", "As", "Y", "Y", "P", "P", "P", "P", "Y", "Y", "P", "P", "Y", "In", "Y", "Y", "In", "In", "In", "In", "In", "As", "As", "As", "As", "As", "As", "In", "In", "In", "In", "In", "In", "P", "P", "P", "P", "P", "P", "In", "In", "In", "In", "In", "In", "As", "As", "As", "As", "As", "As", "In", "In", "In", "In", "In", "In", "P", "P", "P", "P", "P", "P", "In", "In", "In", "In", "In", "In", "As", "As", "As", "As", "As", "As", "In", "In", "In", "In", "In", "In", "P", "P", "P", "P", "P", "P", "In", "In", "In", "In", "In", "In", "As", "As", "As", "As", "As", "As", "In", "In", "In", "In", "In", "In", "P", "P", "P", "P", "P", "P", "In", "In", "In", "In", "In", "Y", "Y", "Y", "In", "As", "As", "As", "In", "Y", "As", "As", "Y", "Y", "Y", "Y", "As", "Y", "Y", "Y", "In", "As", "As", "In", "Y", "In", "In", "In", "Y", "Y", "Y", "Y", "Y", "Y", "In", "In", "In", "Y", "Y", "Y"], "cartesian_positions_angstrom": [[-0.384, 6.308, -17.713], [-6.191, 6.366, -17.739], [-2.583, 1.039, -17.375], [-11.256, 3.767, -17.178], [-4.887, 3.371, -17.323], [-8.086, 0.467, -16.998], [-12.434, 0.87, -16.039], [-3.461, 6.658, -16.128], [-8.883, 3.364, -15.18], [-7.909, 6.184, -15.656], [-10.729, 6.595, -15.225], [-0.894, 3.912, -15.069], [-0.866, 6.762, -15.129], [-6.419, 2.174, -15.29], [-9.925, 0.792, -14.808], [-3.57, 4.264, -14.662], [-3.67, 1.458, -14.482], [-6.044, 4.996, -13.694], [-4.766, 7.503, -13.703], [-0.872, 1.548, -13.568], [-7.528, 0.206, -13.353], [-9.015, 5.946, -12.73], [-11.122, 2.192, -12.6], [-2.412, 6.265, -12.689], [-12.044, 5.262, -12.612], [-8.194, 3.218, -12.002], [-12.72, 8.062, -11.866], [-3.925, 3.282, -11.779], [-4.432, 0.442, -11.495], [-10.389, 0.136, -10.69], [-6.145, 4.29, -10.623], [-1.703, 4.188, -10.656], [-10.412, 4.286, -10.565], [-2.172, 8.29, -10.328], [-6.79, 0.065, -10.506], [-10.602, 6.478, -8.985], [-10.618, 2.133, -8.935], [-6.374, 6.436, -8.978], [-6.382, 2.16, -8.947], [-2.144, 6.114, -8.866], [-2.101, 2.13, -8.941], [-8.495, 6.372, -7.501], [-8.495, 2.124, -7.501], [-4.247, 6.372, -7.501], [-4.247, 2.124, -7.501], [0.0, 6.372, -7.501], [0.0, 2.124, -7.501], [-8.495, 8.496, -6.048], [-8.495, 4.248, -6.048], [-4.247, 8.496, -6.048], [-4.247, 4.248, -6.048], [0.0, 0.0, -6.048], [0.0, 4.248, -6.048], [-10.618, 8.496, -4.501], [-10.618, 4.248, -4.501], [-6.371, 8.496, -4.501], [-6.371, 4.248, -4.501], [-2.124, 8.496, -4.501], [-2.124, 4.248, -4.501], [-10.618, 6.372, -2.952], [-10.618, 2.124, -2.952], [-6.371, 6.372, -2.952], [-6.371, 2.124, -2.952], [-2.124, 6.372, -2.952], [-2.124, 2.124, -2.952], [-8.495, 6.372, -1.5], [-8.495, 2.124, -1.5], [-4.247, 6.372, -1.5], [-4.247, 2.124, -1.5], [0.0, 6.372, -1.5], [0.0, 2.124, -1.5], [-8.495, 8.496, -0.047], [-8.495, 4.248, -0.047], [-4.247, 8.496, -0.047], [-4.247, 4.248, -0.047], [0.0, 0.0, -0.047], [0.0, 4.248, -0.047], [-10.618, 8.496, 1.5], [-10.618, 4.248, 1.5], [-6.371, 8.496, 1.5], [-6.371, 4.248, 1.5], [-2.124, 8.496, 1.5], [-2.124, 4.248, 1.5], [-10.618, 6.372, 3.048], [-10.618, 2.124, 3.048], [-6.371, 6.372, 3.048], [-6.371, 2.124, 3.048], [-2.124, 6.372, 3.048], [-2.124, 2.124, 3.048], [-8.495, 6.372, 4.501], [-8.495, 2.124, 4.501], [-4.247, 6.372, 4.501], [-4.247, 2.124, 4.501], [0.0, 6.372, 4.501], [0.0, 2.124, 4.501], [-8.495, 8.496, 5.954], [-8.495, 4.248, 5.954], [-4.247, 8.496, 5.954], [-4.247, 4.248, 5.954], [0.0, 0.0, 5.954], [0.0, 4.248, 5.954], [-10.618, 8.496, 7.501], [-10.618, 4.248, 7.501], [-6.371, 8.496, 7.501], [-6.371, 4.248, 7.501], [-2.124, 8.496, 7.501], [-2.124, 4.248, 7.501], [-10.65, 6.364, 9.004], [-10.628, 2.141, 9.006], [-6.29, 6.385, 9.026], [-6.354, 2.113, 9.07], [-2.169, 6.38, 9.056], [-2.234, 2.107, 9.043], [-4.249, 6.459, 10.573], [-4.286, 1.893, 10.603], [-12.739, 2.062, 10.503], [-12.706, 6.19, 10.62], [-8.498, 6.52, 10.554], [-8.572, 2.153, 10.621], [-4.035, 4.164, 11.733], [-0.963, 8.403, 11.904], [-7.812, 4.33, 11.892], [-1.048, 4.059, 11.965], [-7.43, 0.072, 12.064], [-10.605, 6.616, 12.384], [-4.074, 8.385, 12.691], [-10.851, 2.081, 12.576], [-5.8, 5.653, 13.538], [-9.725, 4.367, 13.835], [-0.526, 2.463, 14.265], [-9.48, 0.097, 14.124], [-12.461, 8.041, 14.648], [-3.088, 4.022, 14.735], [-2.52, 6.884, 14.758], [-4.549, 1.399, 15.085], [-7.403, 1.991, 14.853], [-11.504, 3.926, 15.902], [-8.552, 6.359, 15.804], [-1.994, 1.035, 16.365], [-6.259, 4.472, 16.081], [-4.942, 7.115, 16.372], [-10.076, 0.654, 17.728], [-1.193, 6.309, 17.095], [-8.798, 3.421, 17.429], [-7.272, 0.18, 17.246], [-11.128, 6.587, 17.137], [-2.498, 3.767, 17.921], [-5.22, 2.29, 17.745], [-12.529, 2.488, 18.457], [-3.2, 7.8, 18.951], [-6.845, 5.021, 18.828], [-4.123, 4.96, 20.517], [-12.713, 7.78, 19.957], [-7.94, 2.44, 20.395], [-6.174, 7.93, 19.777], [-2.243, 1.887, 20.276], [-10.428, 5.123, 19.48], [-4.998, 2.115, 21.761], [-0.84, 4.746, 20.626], [-9.599, 8.07, 20.898], [-3.158, 7.899, 22.23], [-11.358, 2.287, 21.277], [-7.809, 5.586, 21.751]]}, "structure_relaxed_in_r2scan": {"lattice_angstrom": [[0.0, 8.496, 0.0], [-12.742, 0.0, 0.0], [5.866, 2.498, 40.605]], "species": ["Y", "In", "In", "In", "Y", "Y", "Y", "Y", "Y", "As", "Y", "Y", "P", "P", "P", "P", "Y", "Y", "P", "P", "Y", "In", "Y", "Y", "In", "In", "In", "In", "In", "As", "As", "As", "As", "As", "As", "In", "In", "In", "In", "In", "In", "P", "P", "P", "P", "P", "P", "In", "In", "In", "In", "In", "In", "As", "As", "As", "As", "As", "As", "In", "In", "In", "In", "In", "In", "P", "P", "P", "P", "P", "P", "In", "In", "In", "In", "In", "In", "As", "As", "As", "As", "As", "As", "In", "In", "In", "In", "In", "In", "P", "P", "P", "P", "P", "P", "In", "In", "In", "In", "In", "In", "As", "As", "As", "As", "As", "As", "In", "In", "In", "In", "In", "In", "P", "P", "P", "P", "P", "P", "In", "In", "In", "In", "In", "Y", "Y", "Y", "In", "As", "As", "As", "In", "Y", "As", "As", "Y", "Y", "Y", "Y", "As", "Y", "Y", "Y", "In", "As", "As", "In", "Y", "In", "In", "In", "Y", "Y", "Y", "Y", "Y", "Y", "In", "In", "In", "Y", "Y", "Y"], "cartesian_positions_angstrom": [[-0.393, 6.446, -17.738], [-6.169, 6.437, -17.808], [-2.517, 1.046, -17.402], [-11.211, 3.84, -17.257], [-4.877, 3.428, -17.373], [-8.048, 0.537, -16.981], [-12.386, 0.937, -16.064], [-3.464, 6.779, -16.131], [-8.856, 3.461, -15.144], [-7.826, 6.258, -15.669], [-10.664, 6.67, -15.249], [-0.85, 3.991, -15.156], [-0.829, 6.815, -15.154], [-6.397, 2.227, -15.252], [-9.902, 0.864, -14.792], [-3.536, 4.328, -15.047], [-3.642, 1.588, -14.469], [-5.932, 4.97, -13.686], [-4.7, 7.552, -13.696], [-0.848, 1.654, -13.601], [-7.493, 0.239, -13.368], [-8.928, 5.958, -12.754], [-11.116, 2.199, -12.574], [-2.428, 6.123, -12.728], [-11.996, 5.26, -12.669], [-8.187, 3.26, -11.946], [-12.768, 8.054, -12.0], [-3.934, 3.394, -11.782], [-4.394, 0.508, -11.501], [-10.433, 0.091, -10.722], [-6.165, 4.222, -10.514], [-1.645, 4.131, -10.588], [-10.421, 4.272, -10.562], [-2.143, 8.253, -10.374], [-6.758, 0.046, -10.508], [-10.606, 6.467, -9.002], [-10.634, 2.092, -8.961], [-6.372, 6.414, -9.003], [-6.379, 2.108, -8.927], [-2.141, 6.088, -8.894], [-2.11, 2.079, -8.968], [-8.495, 6.372, -7.501], [-8.495, 2.124, -7.501], [-4.247, 6.372, -7.501], [-4.247, 2.124, -7.501], [0.0, 6.372, -7.501], [0.0, 2.124, -7.501], [-8.495, 8.496, -6.048], [-8.495, 4.248, -6.048], [-4.247, 8.496, -6.048], [-4.247, 4.248, -6.048], [0.0, 0.0, -6.048], [0.0, 4.248, -6.048], [-10.618, 8.496, -4.501], [-10.618, 4.248, -4.501], [-6.371, 8.496, -4.501], [-6.371, 4.248, -4.501], [-2.124, 8.496, -4.501], [-2.124, 4.248, -4.501], [-10.618, 6.372, -2.952], [-10.618, 2.124, -2.952], [-6.371, 6.372, -2.952], [-6.371, 2.124, -2.952], [-2.124, 6.372, -2.952], [-2.124, 2.124, -2.952], [-8.495, 6.372, -1.5], [-8.495, 2.124, -1.5], [-4.247, 6.372, -1.5], [-4.247, 2.124, -1.5], [0.0, 6.372, -1.5], [0.0, 2.124, -1.5], [-8.495, 8.496, -0.047], [-8.495, 4.248, -0.047], [-4.247, 8.496, -0.047], [-4.247, 4.248, -0.047], [0.0, 0.0, -0.047], [0.0, 4.248, -0.047], [-10.618, 8.496, 1.5], [-10.618, 4.248, 1.5], [-6.371, 8.496, 1.5], [-6.371, 4.248, 1.5], [-2.124, 8.496, 1.5], [-2.124, 4.248, 1.5], [-10.618, 6.372, 3.048], [-10.618, 2.124, 3.048], [-6.371, 6.372, 3.048], [-6.371, 2.124, 3.048], [-2.124, 6.372, 3.048], [-2.124, 2.124, 3.048], [-8.495, 6.372, 4.501], [-8.495, 2.124, 4.501], [-4.247, 6.372, 4.501], [-4.247, 2.124, 4.501], [0.0, 6.372, 4.501], [0.0, 2.124, 4.501], [-8.495, 8.496, 5.954], [-8.495, 4.248, 5.954], [-4.247, 8.496, 5.954], [-4.247, 4.248, 5.954], [0.0, 0.0, 5.954], [0.0, 4.248, 5.954], [-10.618, 8.496, 7.501], [-10.618, 4.248, 7.501], [-6.371, 8.496, 7.501], [-6.371, 4.248, 7.501], [-2.124, 8.496, 7.501], [-2.124, 4.248, 7.501], [-10.655, 6.366, 9.034], [-10.645, 2.137, 9.024], [-6.334, 6.383, 9.047], [-6.376, 2.114, 9.094], [-2.165, 6.38, 9.072], [-2.24, 2.106, 9.063], [-4.268, 6.455, 10.522], [-4.3, 1.912, 10.589], [-12.759, 2.027, 10.51], [-12.73, 6.183, 10.632], [-8.521, 6.527, 10.587], [-8.592, 2.104, 10.617], [-4.048, 4.191, 11.731], [-0.976, 8.382, 11.881], [-7.801, 4.298, 11.84], [-1.097, 4.024, 11.92], [-7.415, 0.046, 12.13], [-10.613, 6.641, 12.426], [-4.087, 8.364, 12.653], [-10.799, 2.136, 12.558], [-5.849, 5.63, 13.494], [-9.656, 4.41, 13.849], [-0.502, 2.63, 14.284], [-9.455, 0.118, 14.176], [-12.458, 8.324, 14.594], [-3.188, 3.978, 14.742], [-2.583, 6.825, 14.675], [-4.524, 1.351, 15.083], [-7.337, 2.023, 14.872], [-11.383, 3.894, 15.952], [-8.484, 6.358, 15.906], [-1.949, 1.088, 16.393], [-6.144, 4.485, 15.999], [-4.88, 7.094, 16.408], [-10.138, 0.698, 17.582], [-1.096, 6.338, 16.912], [-8.694, 3.405, 17.452], [-7.235, 0.256, 17.334], [-11.066, 6.54, 17.252], [-2.48, 3.845, 17.932], [-5.157, 2.307, 17.751], [-12.521, 2.506, 18.474], [-3.069, 7.751, 18.939], [-6.819, 5.045, 18.876], [-4.117, 4.917, 20.549], [-12.636, 7.748, 19.915], [-7.851, 2.403, 20.35], [-6.054, 7.902, 19.833], [-2.244, 1.921, 20.282], [-10.321, 5.095, 19.54], [-4.91, 2.076, 21.871], [-0.813, 4.767, 20.712], [-9.561, 8.096, 20.824], [-3.023, 7.789, 22.194], [-11.328, 2.324, 21.309], [-7.847, 5.64, 21.837]]}}], "notes_on_the_results": {"notes": ["at electron barriers under 0.10 eV the Fermi level is inside r²SCAN's own conduction band, whose electrons may hold the barrier up", "in its cell the two crystals have mixed, so the interface isn't abrupt: the barrier there is that of the mixed layer found, and not of the contact's own crystal and face, and the interface energy includes the heat of that reaction, as far as this thin cell and short search let it go", "the search could add or remove atoms at the chemical potentials given, as if from a reservoir, and the interface energy includes what that gained; had the two crystals been their only source, with pure elements left over or the alloy's proportions shifted, the same cells would give −1.43 J/m², or less if those elements reacted in turn", "in cell 1 the thin contact has sheared, changed its structure or lost its order, as most atoms in its middle have left its crystal's sites, and the interface energy includes what that gained", "along (001) this ordered alloy is a stack of pure planes, and the search tried only three of each face's four endings, so which parent compound's layer meets the contact, and a surplus of up to a plane, may come from that limit or from only a slight preference"]}, "run_times": ["structure search with the learned potential PET-MAD (163 atoms): 978 s on 16 vCPUs (AMD EPYC).", "r²SCAN relaxation in our DFT code (163 atoms): 551 s on 16 vCPUs (Intel Xeon).", "r²SCAN single point in our DFT code (163 atoms): 207 s on 60 vCPUs (AMD EPYC)."]}